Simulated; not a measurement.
{"formula": "Hf5Te4", "space_group": "I4/m", "property": "electron–phonon coupling and superconductivity", "method": {"name": "Harmonic phonons and their coupling to the electrons by linear response in PBEsol, without spin–orbit coupling, and then the isotropic Eliashberg equations, with an assumed μ* of 0.13, the conventional value (arXiv:cond-mat/9604124), which we take at the phonons' root mean square energy", "program": "dft", "known_error": "In our tests on 33 superconductors, which were without spin–orbit coupling, it missed the measured transition temperatures by a factor of about two on average, and 19 values of λ that are inferred from experiment by a factor of 1.4."}, "notes": ["The mesh of phonons stands for a supercell 11 Å wide. The electrons' smearing of 0.4 eV, with which the phonons were calculated, can hide a weak charge-density wave. For the sums over the Fermi surface, the phonons and their coupling were interpolated onto a much denser mesh.", "A transition temperature of zero means that none was found down to 0.1 K.", "Our own script gets the gap at 0 K, which is Δ and not 2Δ, from the isotropic transition by Mitrović's fit, the coherence length from that gap, and the penetration depth from λ and the plasma energy, as means over directions for a crystal without defects.", "It's in PBEsol since the DFT code's linear response in r²SCAN could have outlasted the time that we give a run."], "caution": "Some of these results are doubtful; see the notes after them.", "values": {"electron_phonon_coupling_lambda": 0.4, "lambda_by_the_element_that_moves": {"Hf": 0.24, "Te": 0.16}, "three_lowest_branches_share_of_lambda_percent": 30, "most_strongly_coupled_share_of_the_zone_that_gives_half_of_lambda_percent": 41, "superconducting_temperature_K": 0.17, "superconducting_temperature_at_other_mu_star_K": {"0.10": 0.41, "0.16": 0}, "superconducting_temperature_anisotropic_K": 0.2, "superconducting_temperature_by_mcmillans_formula_K": 0.2, "superconducting_temperature_by_allen_and_dynes_formula_K": 0.21, "superconducting_gap_meV": 0.025, "london_penetration_depth_nm": 85, "coherence_length_nm": 1900, "sommerfeld_coefficient_with_phonon_enhancement_mJ_per_K2_per_mol_of_formula_units": 18, "states_of_both_spins_at_fermi_level_per_eV_per_atom": 0.61, "plasma_energy_eV": 2.7, "root_mean_square_fermi_speed_1e6_m_per_s": 0.33, "coupling_weighted_logarithmic_mean_phonon_energy_meV": 10, "coupling_weighted_root_mean_square_phonon_energy_meV": 13, "lambda_times_mean_square_phonon_energy_meV2": 68, "phonon_energy_below_which_half_of_lambda_lies_meV": 11, "highest_phonon_energy_meV": 24}, "structure": {"cell": {"a": 10.708, "c": 3.802}, "sites": [["Hf", "2a", 0, 0, 0], ["Hf", "8h", 0.3106, 0.3691, 0], ["Te", "8h", 0.0524, 0.2836, 0]], "relaxed_in": "r²SCAN", "starting_structure": "a calculated one from the Materials Project"}, "ground_state": {"method": "r²SCAN", "program": "dft", "energy_above_hull_meV_per_atom": 27, "magnetic_order": "none"}, "notes_on_the_results": {"notes": ["The values aren't for the structure given, but for the one to which it relaxes again in PBEsol, where its volume is 3.6% smaller.", "The anisotropic transition temperature is from equations that let the gap vary over the Fermi surface, and follow the density of states away from the Fermi level. At a quarter of that temperature, the middle 90% of the states at the Fermi level have gaps of 0.021 to 0.038 meV, a spread of 57% of their mean. With a transition under 1 K, that spread is unsure, and isn't among the values.", "With an eighth of the points on the mesh for the Fermi surface, λ comes out 1% higher, and the transition within 0.1 K. The full mesh's density of states is within 3% of the converged one. The phonons' own mesh wasn't refined. The phonons were calculated directly at none of the wavevectors that would double the primitive cell, so an instability there could be missed."]}, "run_times": {"this_property": ["PBEsol single point, 2 runs (9 atoms): 8 s (48 k-points) and 22 s (648 k-points) on 4 vCPUs (AMD EPYC).", "PBEsol relaxation (9 atoms, 180 k-points, 7 steps): 33 s on 4 vCPUs (AMD EPYC).", "PBEsol DFPT electron–phonon coupling with its ground state, Boltzmann resistivity and Eliashberg equations (9 atoms, 9×9×9 k-mesh, 3×3×3 q-mesh, 22×22×22 fine k- and q-mesh): 17 h on 60 vCPUs (Intel Xeon).", "Together these used 1000 vCPU-hours."]}}